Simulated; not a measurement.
{"material": "amorphous SiO₂/largely crystalline HfO₂ with an oxide layer of 50% Al and 50% Ca, at 3.6×10¹⁴ cations/cm²", "family": "thinner and thicker dipole layers between amorphous silica and largely crystalline hafnia", "design": {"dopant": "Al", "codopant": "Ca", "share": 50, "cations": 4}, "added_cations_1e14_per_cm2": {"Al": 1.81, "Ca": 1.81}, "method": "Learned potentials made this structure. NEP89 quenched the two films, and PET-MAD relaxed them, and then, with every mass set to 25 u, melted the middle of the stack at 5000 K, held it at 3200 K for 4.5 ps, cooled it to 1400 K in 9 ps and then to 100 K, and relaxed it. r²SCAN at 500 eV (PAW, Γ point, dipole correction) then relaxed it for up to 12 steps, towards 0.12 eV/Å. Atoms tagged 0 stayed where the potentials put them, and those tagged 2 moved as one body. The undoped stacks' and crystalline oxides' values were calculated beforehand in the DFT code, with the same PAW files. A threshold shift is the vacuum step of a blank, which is the same stack with a layer of HfO₂, less this stack's. The blank's layer has as many cations as this one. What HSE06 adds to the blank is taken from a blank with eight. No cell was tested for whether bonds still join the silica to the hafnia.", "check_against_measurements": "At this dose the method failed its check. With La, Al and Y, mean shifts from the blank were 0.165 V off, where predicting no shift gives 0.166, though the three came out in the measured order. From the stack with no layer, which wasn't the check's zero, they were 0.05 V off. The measured values were interpolated or scaled from other doses, and the other elements and quantities are unchecked at this one. Measured with Al alone, in other stacks: +40 mV for each 10¹⁴/cm² (Suarez-Segovia et al., IEEE Electron Device Letters), and +0.12 V for 0.56 nm of its oxide (Zheng et al., IEEE Transactions on Electron Devices, 2022). No measured shift was compared for Ca.", "limits": "There is no silicon channel, gate metal or fixed charge, and the layer was put at the interface by hand. The potentials have no explicit long-range electrostatics. PET-MAD's energies favour large dipoles more than r²SCAN's do, so it probably exaggerates differences between layers. The slab's free faces can set its gap. The melt's height is fixed by an assumed volume for each oxide, which the added thickness mostly repeats.", "note": "This is one small glass. Its step scatters from glass to glass by 0.6 to 1.2 V, depending on the layer, so only the mean of many is a prediction. A state's shares are as the DFT code divides it among the atoms, and another division would give other shares.", "zero_of_the_shifts": "The blank only adds HfO₂ to HfO₂, which should shift nothing, yet its vacuum step lies 0.21 ± 0.05 V from that of the stack with no layer, for an unknown cause. So the zero of these shifts is unsure by about that much, and those from the blank were mostly more negative than the measured ones.", "threshold_shift_of_all_cells_V": {"mean": -0.305, "standard_error": 0.076, "cells": 128, "mean_from_the_stack_with_no_layer": -0.091}, "r2SCAN": {"vacuum_step_hafnia_less_silica_eV": -0.362, "slab_gap_eV": 4.022, "highest_filled_state_shares": {"O": 0.95, "Si": 0.0, "Hf": 0.05, "Ca": 0.0, "Al": 0.0}, "lowest_empty_state_shares": {"O": 0.57, "Si": 0.16, "Hf": 0.14, "Ca": 0.1, "Al": 0.02}, "threshold_shift_V": 0.037, "largest_force_left_eV_per_angstrom": 0.111, "dopants": {"Al": {"effective_coordination_number": 3.94, "oxygen_bond_angstrom": 1.785, "share_of_its_oxygens_on_Si": 0.62, "share_of_its_oxygens_on_Hf": 0.62}, "Ca": {"effective_coordination_number": 4.02, "oxygen_bond_angstrom": 2.329, "share_of_its_oxygens_on_Si": 0.89, "share_of_its_oxygens_on_Hf": 0.11}}, "Si_O_Si_bridges": 42, "oxygens_on_one_Si": 12, "O_O_bonds": 0}, "structure_from_the_learned_potentials": {"cell_angstrom": [10.5, 10.5, 28.0], "elements": "O Si O O O O Si O O O Si O O O Si O O Si O Si O Si O O O Si O Si Si O Si Si O O O O Si O O O O O Si O O O O O Si Si Si Si O O O O O O O O Si O O Si Si Si O O Si O Si O Hf O O O Hf Hf Hf O O O Hf Hf O O O Hf Hf O O Hf O O O O Hf O O Hf Hf Hf O O O O O O Hf O Hf O O O O O Hf O Hf Hf O Hf O Hf O O O O O O Hf O Hf O O O O O Hf Hf O O O O O O Ca Ca O O O Al Al", "tags": "101011110110010110111010100010111101110000100001001010100100000101101100222222211122122112121111122112221122211121212121212121212211221212111211111111111", "positions_angstrom": [[5.15, 2.029, 15.331], [9.276, 6.598, 8.957], [1.373, 9.939, 10.563], [2.996, 5.014, 5.24], [7.523, 1.722, 11.336], [0.306, 8.516, 12.677], [2.554, 6.098, 14.833], [9.243, 10.08, 14.491], [1.563, 6.036, 6.971], [8.003, 7.52, 10.799], [0.404, 9.948, 11.903], [9.256, 2.443, 7.524], [2.486, 1.594, 8.964], [9.132, 1.925, 13.286], [8.118, 1.306, 7.413], [9.548, 0.164, 11.323], [5.34, 7.682, 11.074], [5.619, 5.34, 8.511], [3.311, 0.593, 11.403], [2.644, 0.275, 9.939], [8.494, 7.635, 14.26], [3.418, 9.474, 7.494], [3.696, 5.839, 11.745], [8.483, 7.932, 8.438], [5.237, 1.056, 12.957], [4.455, 5.193, 5.943], [5.246, 6.572, 5.58], [1.819, 4.564, 6.307], [5.099, 0.645, 14.557], [4.248, 5.209, 7.601], [4.39, 1.778, 11.786], [0.194, 4.139, 10.328], [2.38, 4.927, 13.71], [9.892, 2.884, 10.984], [0.328, 7.123, 8.903], [6.503, 9.877, 10.28], [10.128, 0.982, 14.161], [9.668, 5.472, 10.402], [0.644, 3.569, 8.812], [4.739, 2.2, 7.657], [10.146, 8.079, 6.529], [4.772, 8.794, 6.918], [6.809, 8.521, 11.133], [6.522, 4.073, 7.992], [7.016, 1.912, 6.379], [3.622, 9.763, 9.097], [6.17, 6.789, 8.039], [5.248, 1.811, 10.416], [5.922, 2.996, 6.901], [5.887, 7.631, 6.665], [6.637, 0.991, 10.215], [8.675, 8.676, 7.013], [3.662, 3.171, 12.123], [8.685, 10.321, 7.062], [1.503, 4.43, 11.238], [0.257, 4.085, 6.204], [2.465, 3.141, 6.828], [1.185, 4.099, 17.324], [2.119, 8.528, 7.347], [7.323, 1.287, 8.828], [10.026, 3.853, 7.658], [3.101, 0.407, 6.761], [5.366, 3.873, 5.641], [5.29, 6.049, 11.44], [0.922, 7.451, 7.41], [9.066, 1.692, 11.694], [6.313, 5.665, 12.559], [9.201, 5.213, 8.058], [2.804, 4.559, 12.199], [5.514, 5.207, 10.075], [3.167, 1.871, 7.509], [7.318, 8.254, 6.175], [9.732, 2.432, 21.23], [8.377, 9.435, 22.691], [3.126, 5.931, 22.701], [8.376, 5.931, 22.692], [9.744, 5.93, 21.224], [7.075, 4.179, 22.33], [9.744, 9.432, 21.222], [9.493, 5.952, 18.973], [6.504, 7.672, 16.911], [6.655, 0.717, 17.218], [1.83, 7.681, 22.331], [7.082, 7.682, 22.322], [9.08, 4.196, 16.986], [8.318, 0.695, 20.741], [5.927, 2.433, 22.759], [10.354, 8.136, 14.675], [8.135, 7.669, 18.503], [3.068, 4.174, 20.75], [3.666, 5.719, 15.931], [1.822, 0.683, 22.338], [6.061, 4.213, 17.136], [4.362, 9.445, 19.105], [3.859, 8.292, 16.825], [3.759, 10.166, 14.463], [5.603, 9.488, 17.361], [0.674, 2.432, 22.76], [5.597, 4.179, 20.946], [5.411, 2.289, 17.355], [10.483, 2.534, 17.195], [4.492, 5.932, 21.228], [0.348, 4.179, 20.948], [5.936, 5.937, 22.75], [0.195, 1.896, 15.308], [9.474, 2.462, 19.048], [3.081, 7.684, 20.746], [5.596, 0.686, 20.946], [4.48, 2.433, 21.237], [1.318, 1.118, 17.766], [3.004, 0.656, 18.677], [9.567, 7.927, 16.856], [5.938, 9.43, 22.752], [6.93, 2.482, 18.836], [5.607, 7.683, 20.934], [9.373, 0.595, 17.19], [7.075, 0.684, 22.329], [6.957, 6.012, 18.711], [4.492, 9.433, 21.23], [0.255, 9.673, 17.59], [3.118, 2.434, 22.719], [2.98, 7.785, 18.69], [8.319, 4.172, 20.742], [7.904, 4.231, 18.624], [0.685, 5.935, 22.755], [9.497, 9.361, 19.132], [3.126, 9.434, 22.702], [4.185, 2.294, 18.983], [0.348, 0.686, 20.947], [3.067, 0.695, 20.751], [5.287, 6.03, 17.224], [1.408, 6.988, 17.974], [1.824, 4.179, 22.337], [8.369, 2.433, 22.71], [1.242, 9.262, 15.768], [0.359, 7.682, 20.938], [4.269, 6.208, 18.895], [8.332, 7.684, 20.737], [8.066, 0.734, 18.685], [0.136, 5.717, 17.248], [1.788, 9.447, 18.864], [0.684, 9.429, 22.753], [0.906, 6.374, 15.26], [7.033, 9.359, 18.809], [2.927, 7.611, 14.232], [6.233, 9.994, 15.032], [8.409, 6.115, 12.424], [4.012, 8.937, 12.529], [0.828, 0.478, 13.123], [4.127, 0.471, 17.058], [6.78, 9.046, 12.664], [2.963, 8.957, 15.448], [7.612, 9.21, 14.182]]}, "structure_after_r2SCAN": {"cell_angstrom": [10.5, 10.5, 28.0], "elements": "O Si O O O O Si O O O Si O O O Si O O Si O Si O Si O O O Si O Si Si O Si Si O O O O Si O O O O O Si O O O O O Si Si Si Si O O O O O O O O Si O O Si Si Si O O Si O Si O Hf O O O Hf Hf Hf O O O Hf Hf O O O Hf Hf O O Hf O O O O Hf O O Hf Hf Hf O O O O O O Hf O Hf O O O O O Hf O Hf Hf O Hf O Hf O O O O O O Hf O Hf O O O O O Hf Hf O O O O O O Ca Ca O O O Al Al", "tags": "101011110110010110111010100010111101110000100001001010100100000101101100222222211122122112121111122112221122211121212121212121212211221212111211111111111", "positions_angstrom": [[5.41, 2.174, 15.296], [9.276, 6.598, 8.957], [1.411, 9.994, 10.574], [2.996, 5.014, 5.24], [7.606, 1.776, 11.335], [0.482, 8.597, 12.741], [2.776, 6.202, 14.839], [9.44, 10.173, 14.541], [1.563, 6.036, 6.971], [8.086, 7.524, 10.787], [0.497, 10.008, 11.946], [9.256, 2.443, 7.524], [2.486, 1.594, 8.964], [9.209, 1.972, 13.323], [8.118, 1.306, 7.413], [9.604, 0.18, 11.391], [5.439, 7.724, 11.112], [5.619, 5.34, 8.511], [3.392, 0.632, 11.392], [2.683, 0.296, 9.952], [8.697, 7.728, 14.29], [3.418, 9.474, 7.494], [3.768, 5.879, 11.721], [8.483, 7.932, 8.438], [5.344, 1.145, 12.93], [4.455, 5.193, 5.943], [5.246, 6.572, 5.58], [1.819, 4.564, 6.307], [5.306, 0.772, 14.554], [4.248, 5.209, 7.601], [4.452, 1.837, 11.782], [0.236, 4.16, 10.341], [2.514, 5.023, 13.727], [9.983, 2.886, 11.01], [0.328, 7.123, 8.903], [6.562, 9.918, 10.351], [10.281, 1.092, 14.18], [9.696, 5.472, 10.395], [0.644, 3.569, 8.812], [4.739, 2.2, 7.657], [10.146, 8.079, 6.529], [4.772, 8.794, 6.918], [6.914, 8.546, 11.166], [6.522, 4.073, 7.992], [7.016, 1.912, 6.379], [3.622, 9.763, 9.097], [6.17, 6.789, 8.039], [5.313, 1.866, 10.414], [5.922, 2.996, 6.901], [5.887, 7.631, 6.665], [6.695, 1.03, 10.249], [8.675, 8.676, 7.013], [3.701, 3.216, 12.116], [8.685, 10.321, 7.062], [1.552, 4.485, 11.245], [0.257, 4.085, 6.204], [2.465, 3.141, 6.828], [1.474, 4.249, 17.322], [2.119, 8.528, 7.347], [7.323, 1.287, 8.828], [10.026, 3.853, 7.658], [3.101, 0.407, 6.761], [5.366, 3.873, 5.641], [5.364, 6.088, 11.448], [0.922, 7.451, 7.41], [9.14, 1.719, 11.735], [6.4, 5.694, 12.553], [9.201, 5.213, 8.058], [2.866, 4.621, 12.202], [5.561, 5.24, 10.077], [3.167, 1.871, 7.509], [7.318, 8.254, 6.175], [10.028, 2.64, 21.23], [8.674, 9.643, 22.69], [3.423, 6.139, 22.7], [8.673, 6.139, 22.692], [10.041, 6.138, 21.223], [7.372, 4.387, 22.329], [10.041, 9.641, 21.221], [9.764, 6.14, 18.984], [6.791, 7.869, 16.901], [6.917, 0.897, 17.216], [2.126, 7.889, 22.33], [7.378, 7.89, 22.321], [9.365, 4.386, 16.984], [8.615, 0.903, 20.74], [6.224, 2.642, 22.758], [10.549, 8.235, 14.771], [8.409, 7.858, 18.522], [3.365, 4.382, 20.749], [3.92, 5.846, 15.91], [2.119, 0.891, 22.337], [6.346, 4.408, 17.101], [4.642, 9.648, 19.103], [4.135, 8.437, 16.829], [3.985, 10.265, 14.487], [5.872, 9.671, 17.379], [0.971, 2.64, 22.76], [5.894, 4.387, 20.945], [5.685, 2.484, 17.323], [10.739, 2.71, 17.172], [4.789, 6.14, 21.228], [0.645, 4.387, 20.947], [6.233, 6.145, 22.75], [0.398, 2.041, 15.276], [9.751, 2.66, 19.033], [3.378, 7.892, 20.746], [5.893, 0.894, 20.945], [4.777, 2.641, 21.237], [1.581, 1.315, 17.768], [3.283, 0.859, 18.671], [9.845, 8.094, 16.856], [6.234, 9.638, 22.751], [7.201, 2.683, 18.812], [5.904, 7.891, 20.934], [9.623, 0.788, 17.184], [7.372, 0.892, 22.329], [7.23, 6.203, 18.699], [4.788, 9.641, 21.229], [0.534, 9.887, 17.594], [3.415, 2.642, 22.718], [3.262, 7.969, 18.706], [8.616, 4.381, 20.741], [8.181, 4.424, 18.631], [0.982, 6.143, 22.754], [9.784, 9.559, 19.124], [3.422, 9.643, 22.702], [4.475, 2.488, 18.954], [0.645, 0.894, 20.946], [3.364, 0.903, 20.751], [5.567, 6.218, 17.209], [1.706, 7.114, 18.028], [2.12, 4.387, 22.336], [8.665, 2.642, 22.709], [1.484, 9.402, 15.768], [0.656, 7.89, 20.937], [4.575, 6.408, 18.884], [8.628, 7.892, 20.736], [8.328, 0.933, 18.688], [0.431, 5.864, 17.285], [2.08, 9.636, 18.822], [0.981, 9.637, 22.753], [1.15, 6.494, 15.306], [7.31, 9.55, 18.815], [3.142, 7.716, 14.238], [6.47, 10.157, 15.01], [8.503, 6.175, 12.491], [4.143, 9.03, 12.554], [0.946, 0.604, 13.097], [4.386, 0.644, 17.044], [6.953, 9.049, 12.702], [3.194, 9.058, 15.469], [7.818, 9.296, 14.197]]}, "run_times": ["melt and quench of 2 cells with the learned potential PET-MAD, 64 runs (153 atoms): 3,004 to 7,152 s each on 4 vCPUs (AMD EPYC).", "r²SCAN relaxation, 128 runs (153 atoms): 80 to 699 s each on 16 vCPUs (AMD EPYC, Intel Xeon).", "HSE06 single point, 4 runs (153 atoms): 375 to 753 s each on 16 vCPUs (AMD EPYC, Intel Xeon)."]}